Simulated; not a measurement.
{"formula": "ScCrRh14", "space_group": "P4/mmm", "property": "magnetic ground state among collinear orders", "method": {"name": "r²SCAN", "program": "dft", "known_error": "On metals of V to Ni other than oxides and halides in our tests, it told rightly whether a magnet has a net moment or is an antiferromagnet in 82 of 96, made strong magnets' net moments 14% too large on average, and gave moments to 13 of 22 that have no magnetic order. Its competing phases and elements may have used any of our builds. Put on one zero, their energies agreed within 0.13 meV per atom in nine of ten, but about one magnetic run in fifty ended in another state."}, "notes": ["The moments are spins alone, and a site's is that within a sphere whose radius is about 0.4 of its atom's shortest bond.", "A label such as Rh4 counts that element's sites, in the structure's order.", "r²SCAN puts the magnetic metals Cr, Fe and Co too low in energy beside many of their compounds, so one that has been made can seem unstable, most of all where that element is among its competing phases.", "Plain r²SCAN's moments in the antiferromagnetic metals that we tested were about right where the measured ones are large, but 1 to 2 μB too high where those are about 2 μB or less. Plain r²SCAN also gives moments, small or large, to many metals that have no magnetic order."], "caution": "Some of these results are doubtful; see the notes after them.", "values": {"magnetic_order": "antiferromagnetic", "kind_of_order_is_decided_in_this_method": true, "net_moment_μB_per_formula_unit": 0.0, "site_moments_μB": {"Cr": [2.82, -2.82], "Rh4": [0.17, -0.17], "Rh5": [0.16, -0.16]}, "list_of_orders": [{"order": "the ground state's order (spins opposed in none of the Cr–Cr pairs at 5.39 Å and all at 7.69 Å)", "energy_meV_per_magnetic_atom": -45}, {"order": "parallel spins", "energy_meV_per_magnetic_atom": 0}, {"order": "spins opposed in half of the Cr–Cr pairs at 5.39 Å and none at 7.69 Å", "energy_meV_per_magnetic_atom": 43}, {"order": "spins opposed in all of the Cr–Cr pairs at 5.39 Å and all at 7.69 Å", "energy_meV_per_magnetic_atom": 98}]}, "structure": {"cell": {"a": 5.39, "c": 7.689}, "sites": [["Sc", "1a", 0, 0, 0], ["Cr", "1c", 0.5, 0.5, 0], ["Rh", "1b", 0, 0, 0.5], ["Rh", "1d", 0.5, 0.5, 0.5], ["Rh", "2e", 0, 0.5, 0.5], ["Rh", "2f", 0, 0.5, 0], ["Rh", "8r", 0.2528, 0.2528, 0.2542]], "relaxed_in": "r²SCAN", "starting_structure": "a calculated one from the Alexandria database"}, "ground_state": {"method": "r²SCAN", "program": "dft", "energy_above_hull_meV_per_atom": 40}, "notes_on_the_results": {"notes": ["By their coarse meshes of k-points, the list's energies can be several meV off.", "Spins are parallel out to 7.62 Å, and opposed in all of the Cr–Cr pairs at 7.69 Å and in all at 9.39 Å. The spins form alternating (001) layers, 7.7 Å apart.", "This is the lowest state found from seven collinear starts. The list's distances and energies, per Cr, are from rougher runs with fewer k-points, on the structure relaxed from parallel spins. With the two compared states relaxed and with the full k-points, this state lies 43 meV per Cr below parallel spins. The list leaves out further states, from +103 up."]}}